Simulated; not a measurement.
{"film": "amorphous In–Zn oxide (In:Zn = 1:3)", "defect": "one N in place of an O", "series": "N atoms in place of O in amorphous In–Zn oxide (In:Zn = 1:3), from site to site", "method": "Plane-wave PAW DFT in our DFT code, at the one k-point (¼, ¼, ¼) and at the film's own fixed lattice. r²SCAN found the structures, with the middle of a smooth cutoff at 330 eV in the searches and then at 540 eV. HSE06, DD-PBE0 and HISS are single points at those structures, at 510 eV. DD-PBE0 has 1/ε∞ = 0.252 of exact exchange, by the film's calculated ε∞, and HISS is a double range-separated hybrid. An even number of electrons was relaxed without spin, and then tested for a lower magnetic state in r²SCAN, but not in the hybrids. \"HSE06, relaxed\" is no single point, but has each structure converged again in HSE06. At each charge DFT relaxed starting structures about the site. Where a first round of those gave a form of the wanted sort, with an even number of electrons, a learned potential proposed more. The lowest form of that sort was taken, which needn't be the lowest in the cell. Where hops were searched, it then settled, step by step, into any lower minimum that it reaches with its charge kept, either over less than 0.2 eV or, if that minimum is no hop away, by a way no higher than its lowest hop. The film wasn't annealed about it. At −1 it's the ion N³⁻ at the chosen O's site, or within 2.5 Å of it. At 0 that N has one hole, and at +1 it's bonded to a neighbouring O, wherever the two then lie. A lone N with two holes, or one that is bonded to several O, wasn't searched. A single hole counts as trapped if two atoms have at least 0.45 of its spin in r²SCAN, by Hirshfeld's moments. r²SCAN tends to spread a hole, and to distort the film too little about it. It may find none where a hybrid would, and the hybrids' single points may bind one too weakly. That, or a missed form, would make the correlation energy U too low. A formation energy has the Fermi level at the same method's conduction edge, counts N from ½N₂ and O from ½O₂ at rest, and has Kumagai and Oba's correction for a charge's images. A level (q/q′) is the Fermi level at which those charges' lowest forms tie. Unless they say otherwise, levels are counted from the same method's conduction edge in the perfect cell, with its atoms at rest, so a positive one is in the band. The valence edge is that cell's highest filled level, and a level under it means that the holes would rather be in the band. Two charges' forms may lie at different places, and what is calculated from both then includes the energy of that move. The edges are from a 2×2×2 mesh through Γ. Electrons that spread over more than a quarter of the atoms are the band's, and give no value. Atoms' charges and spins, lengths and harmonic wavenumbers are r²SCAN's, the last with all but the defect's own atoms held. A free energy adds the ideal gases, those atoms' modes and an O₂'s spin states, less the chosen O's three modes for each O of the film that those atoms include or replace, and no other change in the film's vibrations or edges. To see whether the glass itself had relaxed, each of r²SCAN's forms was undone and relaxed, which can miss a gain. A form one hop away wasn't, and may include one. It's the end of a hop that was recorded, and others may end lower. In, Ga and Zn count as bonded to O, F or N within 2.65, 2.35 and 2.5 Å, and to Cl within 0.35 more. Two anions are bonded within 2.1 Å, or 2.3 with Cl. A metal's count of O leaves out an added O₂. Its bond to O is broken or made if it passes that length by 0.15 Å on both sides. Coordinates are in Å from the middle of the defect's anions, or from the O that has most of a lone hole, as are a form's distances to the chosen site and to other forms. The film's change leaves out any atom that is added or taken out, with its bonds.", "film's_making": "The film is modelled by 7 cubic, periodic and stoichiometric cells of 153 atoms, with no surface and no hydrogen of their own. A learned potential cooled each from a melt, at 30 K/ps from 1,900 to 700 K, at no pressure. Most compositions were cooled more slowly, but those like this one then tend to crystallise. 3 more of this film's cells were dropped for beginning to crystallise. r²SCAN relaxed the cells to zero pressure, though a cube keeps a shear stress of about 1 GPa, and aged them: it put a vacancy (neutral, and +2) or a proton at each O, or a hydride beside each metal atom, relaxed, undid that and relaxed again, and kept any form that was over 0.04 eV lower with no O–O or metal–metal bond. A wider search can still find lower ones. A sputtered or ALD film isn't made so, and its structure may differ.", "known_errors": "At 30 sites of ten such defects in three compositions, r²SCAN's search was repeated with up to twice the starts and other random shakes. Of their 55 forms, 51 kept their energy within 0.05 eV. The other four differed by 0.3 to 0.5 eV (20 to 35% of r²SCAN's mean gap), two each way, so a search can miss a lower form. In cells four times as large, relaxed again in r²SCAN at the lower cutoff and with no new search, 55 formation energies moved by 0.13 eV, and 39 levels by 0.12 (root mean squares; both about 9% of that gap). Those of charged added O, of two holes and of two trapped electrons moved by up to 0.5. At the same structures, 16 r²SCAN levels differed in VASP by 0.04 eV, and 47 formation energies by 0.08 (root mean squares; 3 and 6% of that gap). From each method's conduction edge, 27 two-electron levels of added O, and of N, F or Cl in an O's place, lay on average 0.60 eV higher in r²SCAN than in the RPA with G₀W₀'s edge, and 0.42 higher in HSE06 (20 and 14% of G₀W₀'s gap). DD-PBE0's and HISS's differed from the RPA's by 2 and 4% of it (root mean squares).", "lab_check": "No energy or level of this defect in an amorphous film was compared with a measurement, so those and their trends with composition are unchecked. In crystals, the enthalpies of making Zn₃N₂, GaN and InN from their metals' oxides and N₂, with O₂ given off, were compared with measured ones, at 298 K and with r²SCAN's harmonic modes. HSE06's were 8% too low (0.39 eV for each N; a root mean square), which misses our bar of 0.2 eV, DD-PBE0's 8%, r²SCAN's 6% and HISS's 3%. HSE06's changes between metals were off by 22% of the measured changes, within our bar of 50%. In crystalline ZnO, the (0/−1) level's depth under the conduction edge was compared with a measured optical threshold. HSE06's was 45% too shallow (0.95 eV), which misses our bar of 0.3 eV, r²SCAN's 72%, DD-PBE0's 30% and HISS's 27%, though a threshold can overstate a level's depth. There HSE06 puts most of the neutral form's hole on N, as is observed. The level's change between oxides is unchecked. HSE06's gap of amorphous InGaZnO₄ is 21% under measured ones, and DD-PBE0's and HISS's are 8 to 9% over.", "cell": {"atoms": "In18 Zn54 O81", "side_Å": 12.36, "film's_density_g/cm³": 6.03}, "site": "cell 4, site 100 (InZn3), an O that was chosen at random, apart from its cell's others", "that_O_in_the_perfect_film": {"its_metals_(and_how_many_O_each_has)": "Zn at 1.97 Å (4 O), Zn at 1.99 Å (4 O), Zn at 2.06 Å (5 O), In at 2.22 Å (6 O)", "Bader_charge_e": -1.27, "electron's_potential_energy_over_the_mean_at_O_eV": -0.15, "atoms_within_3.5_Å_of_it_xyz": "O 0.00 0.00 0.00; Zn -1.91 -0.15 0.47; Zn 0.48 -1.93 -0.04; Zn 1.38 1.40 0.61; In 0.50 0.36 -2.13; O 1.71 -1.40 -1.64; O 2.06 1.71 -1.40; O 0.77 1.43 2.60; O -2.48 1.71 0.79; O -1.26 1.83 -2.21; Zn -1.18 1.91 2.30; O -3.00 -0.60 -1.13; O -0.17 -1.72 2.78; O -0.83 -3.15 -0.78"}, "cell's_gap_eV": {"r²SCAN": 1.01, "HSE06": 2.14, "DD-PBE0": 2.85, "HISS": 3.04, "HSE06, relaxed": 2.18}, "calculated_static_permittivity_in_the_correction": 13.3, "charges": [{"charge": "+1", "starting_structures": "33, of which 1 shared their charge with a band, or had no bond to hold it", "it_is": "N bonded to an O", "bonds": ["O–N at 1.554 Å"], "its_anions": [{"atom": "O", "its_metals_(and_how_many_O_each_has)": "In at 2.08 Å (5 O), Zn at 2.37 Å (4 O)", "Bader_charge_e": -0.87}, {"atom": "N", "its_metals_(and_how_many_O_each_has)": "Zn at 1.97 Å (2 O), Zn at 1.99 Å (4 O), Zn at 2.02 Å (3 O), In at 2.63 Å (5 O)", "Bader_charge_e": -0.91}], "from_the_chosen_site_Å": 1.14, "film's_change": {"furthest_move": "Zn by 0.92 Å", "move_over_0.5_Å": "2 Zn and 1 O", "bonds_broken": "2 Zn–O", "bonds_made": "1 Zn–O"}, "atoms_within_3.5_Å_xyz": "O 0.40 -0.33 -0.58; N -0.40 0.33 0.58; Zn -0.78 -1.53 1.27; In -0.26 1.12 -1.93; Zn 0.61 1.95 1.13; Zn -2.31 0.76 0.37; Zn 2.02 -1.94 0.07; O 1.32 2.41 -1.09; O -1.69 -2.56 -0.13; Zn 2.76 1.07 -0.80; O 0.94 -2.55 1.49; O -1.46 -0.39 -2.96; O 3.39 -0.55 0.08", "its_own_atoms'_wavenumbers_cm⁻¹": [715, 569, 472, 432, 251, 223], "highest_filled_Kohn–Sham_level,_where_it's_over_the_valence_edge_and_lies_at_the_defect,_from_the_conduction_edge_eV": {"HSE06, relaxed": -1.87}, "formation_energy_eV": {"r²SCAN": 5.18, "HSE06": 5.38, "DD-PBE0": 5.71, "HISS": 6.08, "HSE06, relaxed": 5.38}, "of_which_the_images'_correction_in_r²SCAN_eV": 0.13, "to_add_for_a_free_energy_eV": {"against": "1 bar of N₂ and 0.2 bar of O₂", "100 °C": -0.08}}, {"charge": "0", "starting_structures": "7, of which 1 shared their charge with a band, or had no bond to hold it", "its_anions": [{"atom": "N", "its_metals_(and_how_many_O_each_has)": "Zn at 1.99 Å (4 O), Zn at 1.99 Å (3 O), Zn at 2.00 Å (3 O), In at 2.19 Å (5 O)", "Bader_charge_e": -1.26, "spin": 0.49}], "atoms_with_at_least_0.1_of_the_hole's_spin": [{"atom": "N", "its_metals_(and_how_many_O_each_has)": "Zn at 1.99 Å (4 O), Zn at 1.99 Å (3 O), Zn at 2.00 Å (3 O), In at 2.19 Å (5 O)", "Bader_charge_e": -1.26, "spin": 0.49, "is_the_defect's_own_atom": true}, {"atom": "O", "its_metals_(and_how_many_O_each_has)": "Zn at 2.05 Å (5 O), Zn at 2.06 Å (3 O), Zn at 2.06 Å (4 O), In at 2.26 Å (5 O)", "Bader_charge_e": -1.21, "spin": 0.19, "from_the_first_Å": 2.64, "is_the_defect's_own_atom": false}], "from_the_chosen_site_Å": 0.09, "film's_change": {"furthest_move": "O by 0.20 Å"}, "atoms_within_3.5_Å_xyz": "N 0.00 0.00 0.00; Zn 1.33 1.31 0.69; Zn -1.93 -0.23 0.46; Zn 0.39 -1.96 0.02; In 0.40 0.41 -2.12; O 1.62 -1.41 -1.54; O -2.52 1.63 0.80; O 2.10 1.73 -1.52; O 0.70 1.40 2.70; O -1.39 1.84 -2.24; Zn -1.24 1.85 2.33; O -3.08 -0.65 -1.11; O -0.23 -1.78 2.85; O -0.90 -3.20 -0.74", "formation_energy_eV": {"r²SCAN": 4.5, "HSE06": 4.75, "DD-PBE0": 4.77, "HISS": 4.97, "HSE06, relaxed": 4.72}}, {"charge": "−1", "starting_structures": "22", "it_is": "a nitride ion", "its_anions": [{"atom": "N", "its_metals_(and_how_many_O_each_has)": "Zn at 1.93 Å (3 O), Zn at 1.94 Å (3 O), Zn at 1.95 Å (4 O), In at 2.16 Å (5 O)", "Bader_charge_e": -1.49}], "from_the_chosen_site_Å": 0.04, "film's_change": {"furthest_move": "O by 0.22 Å"}, "atoms_within_3.5_Å_xyz": "N 0.00 0.00 0.00; Zn -1.88 -0.12 0.39; Zn 0.45 -1.89 -0.04; Zn 1.28 1.30 0.67; In 0.46 0.35 -2.09; O 1.73 -1.45 -1.71; O 0.71 1.43 2.71; Zn -1.23 1.86 2.26; O 2.14 1.74 -1.58; O -2.59 1.72 0.78; O -1.39 1.86 -2.27; O -3.07 -0.61 -1.15; O -0.85 -3.18 -0.78; O -0.20 -1.81 2.94", "its_own_atoms'_wavenumbers_cm⁻¹": [625, 564, 455], "highest_filled_Kohn–Sham_level,_where_it's_over_the_valence_edge_and_lies_at_the_defect,_from_the_conduction_edge_eV": {"HSE06": -1.41, "DD-PBE0": -2.11, "HISS": -2.18, "HSE06, relaxed": -1.45}, "formation_energy_eV": {"r²SCAN": 4.07, "HSE06": 3.88, "DD-PBE0": 3.58, "HISS": 3.66, "HSE06, relaxed": 3.85}, "of_which_the_images'_correction_in_r²SCAN_eV": 0.11, "to_add_for_a_free_energy_eV": {"against": "1 bar of N₂ and 0.2 bar of O₂", "100 °C": -0.05}}], "between_the_charges'_forms_in_r²SCAN_Å": {"+1 and 0": 1.1, "+1 and −1": 1.1, "0 and −1": 0.1}, "levels_from_the_conduction_edge_eV": {"(+1/−1)": {"r²SCAN": -0.55, "HSE06": -0.75, "DD-PBE0": -1.06, "HISS": -1.21, "HSE06, relaxed": -0.76}, "(+1/0)": {"r²SCAN": -0.68, "HSE06": -0.63, "DD-PBE0": -0.94, "HISS": -1.12, "HSE06, relaxed": -0.65}, "(0/−1)": {"r²SCAN": -0.43, "HSE06": -0.87, "DD-PBE0": -1.19, "HISS": -1.3, "HSE06, relaxed": -0.87}}, "those_levels_over_the_valence_edge_eV": {"(+1/−1)": {"r²SCAN": 0.46, "HSE06": 1.39, "DD-PBE0": 1.79, "HISS": 1.83, "HSE06, relaxed": 1.42}, "(+1/0)": {"r²SCAN": 0.33, "HSE06": 1.51, "DD-PBE0": 1.91, "HISS": 1.92, "HSE06, relaxed": 1.53}, "(0/−1)": {"r²SCAN": 0.58, "HSE06": 1.27, "DD-PBE0": 1.66, "HISS": 1.73, "HSE06, relaxed": 1.32}}, "correlation_energy_U,_the_second_electron's_level_less_the_first's_eV": {"r²SCAN": 0.25, "HSE06": -0.24, "DD-PBE0": -0.25, "HISS": -0.19, "HSE06, relaxed": -0.22}, "stablest_of_these_charges_at_the_conduction_edge,_before_any_hop": {"r²SCAN": "−1", "HSE06": "−1", "DD-PBE0": "−1", "HISS": "−1", "HSE06, relaxed": "−1"}, "those_methods_agree_on_it": true, "formation_energy_of_this_site's_bare_vacancy,_before_any_settling_elsewhere,_by_charge_eV": {"+2": {"r²SCAN": 3.22, "HSE06": 3.37, "DD-PBE0": 4.01, "HISS": 4.41, "HSE06, relaxed": 3.42}, "0": {"r²SCAN": 4.05, "HSE06": 3.85, "DD-PBE0": 3.87, "HISS": 4.3, "HSE06, relaxed": 3.84}}, "energy_of_filling_it_from_½N₂,_with_electrons_at_the_conduction_edge_eV": {"from charge 0 to −1": {"r²SCAN": 0.02, "HSE06": 0.04, "DD-PBE0": -0.29, "HISS": -0.63, "HSE06, relaxed": 0.02}, "from charge +2 to −1": {"r²SCAN": 0.85, "HSE06": 0.51, "DD-PBE0": -0.43, "HISS": -0.75, "HSE06, relaxed": 0.44}}, "note_on_the_runs": "A run of rough relaxations has up to four, with the time of all and the steps of the longest.", "run_times": ["rough r²SCAN relaxations of a search, in our DFT code, 25 runs (153 atoms): 48 to 1,143 s each on 4 vCPUs (AMD EPYC, Intel Xeon).", "relaxations with a learned potential, and not DFT, 2 runs (153 atoms): 4 to 5 s each on one shared H100.", "r²SCAN relaxation and single point, in our DFT code, 3 runs (153 atoms): 121 to 391 s each on 8 vCPUs (AMD EPYC, Intel Xeon).", "single points in HSE06, DD-PBE0, HISS, with the search for lower states, in our DFT code, 3 runs (153 atoms): 59 to 107 s each on one H100.", "HSE06 relaxation and single point, in our DFT code, 3 runs (153 atoms): 28 to 52 s each on one H100.", "r²SCAN force constants by finite differences, in our DFT code, 3 runs (153 atoms): 129 to 552 s each on 8 vCPUs (AMD EPYC, Intel Xeon).", "the molecule N₂ in each method, with its modes, in our DFT code (2 atoms): 166 s on 8 vCPUs (AMD EPYC).", "the molecule O₂ in each method, in our DFT code (2 atoms): 72 s on one H200.", "rough r²SCAN relaxations of a search, in our DFT code (153 atoms): 7 s on one H200.", "r²SCAN relaxation and single point, in our DFT code (153 atoms): 16 s on one H200.", "single points in HSE06, DD-PBE0, HISS, with the search for lower states, in our DFT code (153 atoms): 40 s on one H200.", "HSE06 relaxation and single point, in our DFT code (153 atoms): 24 s on one H200.", "single points in r²SCAN, HSE06, DD-PBE0, HISS, with the search for lower states, in our DFT code (153 atoms): 109 s on one H200.", "single points in HSE06, with the search for lower states, in our DFT code (153 atoms): 31 s on one H200."]}